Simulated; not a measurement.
{"formula": "Sc3Te", "space_group": "Cmcm", "property": "relaxed structure and formation energy", "method": {"name": "r²SCAN", "program": "dft", "known_error": "On compounds other than oxides and halides in our tests, it missed measured formation enthalpies by 0.06 eV per atom and volumes by 1.6% on average. Its competing phases and elements may have used any of our builds. Put on one zero, their energies agreed within 0.13 meV per atom in nine of ten, but about one magnetic run in fifty ended in another state."}, "notes": ["A learned potential took the relaxation's first steps, and DFT finished it. No distortion of lower symmetry was looked for, except any that an order of spins or orbitals brings, so the crystal may be unstable against one.", "The values with spin–orbit coupling rest on a further run, with no atom moved and the spins started along c. All the others leave it out.", "The hull is built from a list of measured and predicted phases of these elements, in the same method. Most of those were relaxed by a learned potential and then loosely by DFT, which in a few left the potential's cell as it was.", "In our tests the cohesive energies of 22 transition metals missed by 0.4 eV per atom on average, and a compound carries its elements' errors in proportion.", "The states at the Fermi level are averaged over about 0.1 eV.", "A label such as Sc1 counts that element's sites, in the structure's order.", "The formation energy is relative to hcp Sc (ferromagnetic in r²SCAN, unlike the real metal; the moments lower that metal by about 40 meV per Sc atom) and trigonal Te."], "caution": "Some of these results are doubtful; see the notes after them.", "structure": {"cell": {"a": 3.765, "b": 11.273, "c": 8.951}, "sites": [["Sc", "4c", 0, 0.055, 0.25], ["Sc", "8f", 0, 0.3661, 0.0369], ["Te", "4c", 0, 0.7651, 0.25]], "relaxed_in": "r²SCAN", "before_relaxation": {"source": "a calculated one from the Alexandria database", "space_group": "Cmcm", "cell": {"a": 3.72, "b": 11.326, "c": 9}, "sites": [["Sc", "4c", 0, 0.0526, 0.25], ["Sc", "8f", 0, 0.3672, 0.0362], ["Te", "4c", 0, 0.7628, 0.25]]}}, "values": {"formation_energy_eV_per_atom": -0.677, "energy_above_hull_meV_per_atom": 20, "cohesive_energy_eV_per_atom": 4.27, "band_gap_eV": 0.0, "states_at_fermi_level_per_eV_per_atom": 0.73, "unenhanced_sommerfeld_coefficient_mJ_per_K2_per_mol_of_atoms": 1.72, "density_g_per_cm3": 4.59, "volume_Å3_per_atom": 23.74, "magnetic_order": "ferromagnetic", "kind_of_order_is_decided_in_this_method": false, "net_moment_μB_per_formula_unit": 1.0, "formation_energy_with_spin_orbit_eV_per_atom": -0.672, "band_gap_with_spin_orbit_eV": 0.0, "states_at_fermi_level_with_spin_orbit_per_eV_per_atom": 0.72, "dimensions_of_bonding": 3, "is_polar": false, "nearest_neighbours_Å": {"Sc–Te": 2.91}, "neighbours": {"Sc1": "3 Te (2 at 3.03 and 1 at 3.27 Å) and 10 Sc (4 at 3.31, 4 at 3.42 and 2 at 3.76 Å)", "Sc2": "3 Te (2 at 2.91 and 1 at 2.96 Å) and 7 Sc at 3.09 to 3.42 Å", "Te": "9 Sc at 2.91 to 3.27 Å"}, "lowest_mixture_of_other_formulas": [{"formula": "Sc8Te3", "space_group": "C2/m", "share_of_atoms": 0.917, "formation_energy_eV_per_atom": -0.761, "structure_is_from": "the Materials Project"}, {"formula": "Sc", "share_of_atoms": 0.083}], "energy_above_that_mixture_meV_per_atom": 20}, "notes_on_the_results": {"notes": ["Through its 3 Te, Sc1 shares edges with 2 Sc, and corners with 20 Sc (Sc–Te–Sc 67 to 142°). Through its 3 Te, Sc2 shares edges with 4 Sc, and corners with 16 Sc (Sc–Te–Sc 67 to 140°).", "Learned potentials relaxed some other structures of this formula and put them higher, and DFT didn't calculate them. The nearest is in space group P6_3/mmc, and is estimated to lie about 245 meV per atom higher.", "The relaxed crystal is itself among the listed phases, one from Alexandria.", "The magnetic order is undecided, since the lowest states are too close to rank with confidence. DFT often gives a metal weak moments that the real one lacks, so this one's may not be real."]}, "run_times": {"relaxation_and_ground_state": ["The learned potential PET-MAD, first guess at the structure, which DFT may not use (8 atoms): 9 s on 4 vCPUs (Intel Xeon).", "r²SCAN single point, 9 runs (8 atoms): from 13 s (288 k-points, light settings) to 55 s (288 k-points, spin-polarised, light settings) on 4 vCPUs (AMD EPYC), summing to 5.4 min.", "r²SCAN single point, 17 runs (spin-polarised): from 10 s (8 atoms, 288 k-points, light settings) to 38 s (16 atoms, 144 k-points, light settings) on 16 vCPUs (AMD EPYC), summing to 5.5 min.", "r²SCAN relaxation, 2 runs (8 atoms, spin-polarised): 24 s (192 k-points, 6 steps) and 41 s (450 k-points, 5 steps) on 16 vCPUs (AMD EPYC).", "r²SCAN single point with band energies (8 atoms, 450 k-points, bands at 217 k-points, spin-polarised): 19 s on 16 vCPUs (AMD EPYC).", "r²SCAN single point with density of states (8 atoms, 96 k-points, 768-point k-mesh for the density of states, spin-polarised): 12 s on 16 vCPUs (AMD EPYC).", "r²SCAN+SOC single point with density of states (8 atoms, 96 k-points, 768-point k-mesh for the density of states): 90 s on 16 vCPUs (AMD EPYC).", "Together these used 2.7 vCPU-hours."]}}